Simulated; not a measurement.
{"material": "amorphous Ta₅₈Y₃₄Zr₈ oxide", "nominal_atomic_percent": {"O": 67.95, "Ta": 18.59, "Y": 10.9, "Zr": 2.56}, "how_its_cells_were_made": "The learned potential PET-MAD-S 1.6 cooled 6 melts of about 102 atoms (starting temperature 4300 to 4500 K) at 94 to 99 K/ps, with its pressure corrected to DFT's, to 45% of their starting temperature, and then to 300 K in a few ps. VASP, in r²SCAN+rVV10 without spin, then relaxed each glass's atoms and volume at 0 K. Springs kept the hot anions from pairing. So fast a quench leaves more disorder than a real glass has, and the composition may really crystallise or unmix.", "cell": "Number 1 of 6. One cell's values scatter about the glass's.", "atoms_in_the_cell": {"O": 70, "Ta": 19, "Y": 11, "Zr": 3}, "structure": {"method": "A learned potential's quench, last relaxed in r²SCAN+rVV10 by our DFT code.", "cubic_cell_side_angstrom": 11.015, "positions_angstrom": {"O": [[9.3, 2.58, 9.77], [3.06, 9.25, 7.59], [9.4, 1.76, 2.83], [8.63, 6.48, 2.67], [7.05, 8.71, 3.22], [3.87, 2.08, 9.22], [0.35, 5.45, 0.08], [7.04, 10.21, 5.77], [1.61, 0.32, 9.03], [9.3, 0.22, 5.17], [7.9, 8.86, 0.54], [2.04, 0.47, 6.34], [4.22, 5.27, 8.34], [9.94, 5.16, 8.86], [0.09, 6.39, 4.67], [8.2, 5.09, 0.15], [3.55, 4.53, 10.58], [4.4, 6.98, 3.36], [2.57, 6.68, 6.01], [5.22, 5.96, 0.69], [8.81, 8.43, 5.04], [0.22, 1.93, 5.26], [9.39, 9.26, 7.54], [4.83, 0.05, 7.14], [3.75, 9.41, 4.73], [8.43, 4.07, 4.36], [10.04, 0.25, 8.85], [10.88, 7.6, 1.69], [10.21, 4.47, 6.35], [2.31, 4.54, 2.0], [10.21, 4.48, 1.98], [6.25, 2.78, 0.21], [4.6, 8.25, 9.68], [0.22, 2.39, 8.12], [3.83, 1.86, 1.0], [0.43, 8.66, 9.72], [7.68, 4.33, 8.27], [10.03, 10.99, 0.29], [7.07, 2.0, 4.56], [6.33, 6.39, 9.29], [9.42, 7.12, 10.27], [5.2, 8.46, 1.51], [1.87, 4.16, 5.33], [6.72, 4.15, 2.39], [1.36, 3.03, 10.37], [7.16, 0.13, 2.68], [2.07, 7.87, 3.78], [6.1, 10.95, 0.16], [8.7, 2.19, 6.83], [6.6, 5.77, 4.82], [4.14, 10.71, 9.49], [10.52, 2.27, 0.73], [9.64, 10.11, 2.84], [2.52, 6.94, 9.91], [2.53, 8.6, 1.31], [7.02, 9.5, 8.51], [3.12, 1.69, 3.96], [1.14, 10.69, 2.97], [4.56, 4.17, 3.71], [1.13, 2.22, 2.43], [3.02, 2.53, 7.09], [0.14, 7.07, 7.37], [6.53, 1.43, 8.85], [8.03, 6.78, 7.15], [1.42, 5.03, 8.11], [5.83, 3.56, 6.21], [4.0, 10.59, 2.4], [1.43, 0.46, 0.6], [5.63, 8.01, 6.92], [0.78, 9.28, 5.69]], "Ta": [[7.84, 8.69, 6.79], [5.14, 9.31, 8.21], [8.13, 5.77, 9.42], [2.69, 0.91, 2.15], [2.06, 2.24, 5.37], [5.41, 1.41, 10.25], [8.05, 10.19, 4.05], [4.38, 6.27, 10.03], [3.61, 8.69, 2.79], [10.74, 0.58, 1.99], [3.15, 0.67, 7.96], [9.59, 3.38, 8.07], [9.78, 6.27, 1.17], [0.76, 5.66, 6.34], [0.04, 1.37, 10.0], [6.38, 3.84, 4.35], [6.6, 9.7, 1.47], [2.51, 8.61, 5.84], [0.83, 3.8, 1.11]], "Y": [[0.02, 8.57, 3.65], [6.38, 6.63, 2.53], [8.91, 6.07, 4.97], [6.55, 1.44, 6.66], [8.31, 3.07, 1.14], [2.79, 5.64, 3.86], [9.33, 9.43, 9.88], [2.41, 9.29, 10.29], [5.99, 5.63, 7.06], [10.81, 0.02, 6.8], [4.64, 3.9, 1.44]], "Zr": [[9.26, 2.33, 4.78], [2.76, 3.81, 8.9], [0.51, 6.68, 9.36]]}}, "density": {"method": "The volume that VASP's r²SCAN+rVV10 gave after the learned potential's quench.", "known_error": "It was 4% from the measured density (root mean square) in 45 oxide glasses and dense films.", "g_per_cm3": 7.22}, "thermal_conductivity": {"method": "Calculated by the harmonic theory of Allen and Feldman, in r²SCAN+rVV10 without spin, by our plane-wave PAW DFT code. That relaxed the cell's atoms again at its volume, to 0.003 eV/Å, and found its force constants by perturbation theory, at 500 eV and Γ. They were interpolated to 4×4×4 wavevectors, with the long-ranged forces of the Born charges. A mode's diffusivity sums its couplings to the others by the heat flux, and we gave that sum's delta function a Gaussian's standard deviation of 1.1 meV, which is four spacings of the lower half of the modes. The modes have Bose–Einstein statistics, and the structure is frozen at every temperature. Anharmonicity, the long free paths of sound waves, any electrons' heat and a film's interfaces are left out.", "known_error": "It usually reads low, and it failed its check on films. For about 55 bulk oxide glasses at room temperature, it gave a median 0.8 of the measured value, and 0.65 to 1.1 for eight in ten. About a quarter of those were measured as diffusivities, which we multiplied by our own heat capacities. For 19 oxide and nitride films the median was 0.8 too, but that range was 0.5 to 1.6, and it predicted the changes between one laboratory's films no better than assuming none. In–Zn and In–Ga–Zn oxides read 0.45 to 0.75, and no oxide of Hf or Zr could be checked. Other temperatures are nearly unchecked, and the cold values can be much lower still, as Si₃N₄'s was at 100 K.", "at_300_k_w_per_m_k": 0.765, "along_x_y_and_z_at_300_k_w_per_m_k": [0.765, 0.74, 0.79], "by_temperature_w_per_m_k": {"100 K": 0.377, "150 K": 0.521, "200 K": 0.629, "250 K": 0.707, "300 K": 0.765, "400 K": 0.837, "500 K": 0.878, "600 K": 0.903}}, "dielectric_response": {"method": "Perturbation theory in r²SCAN+rVV10 by our DFT code, on a shifted 2×2×2 mesh, with the ions' part from the harmonic modes at Γ. One soft mode can dominate that part in a cell.", "known_error": "These weren't themselves checked against measurements. In 356 oxide cells both constants were a median 2% above those of a method in VASP, whose static constant erred by about 25% against measured oxides. That one was 1.6 to 1.8 times too high for five of nine films with much La or Zr, and only 0.4 to 0.6 of the four highest measured constants, those of Nb₂O₅, SrTa₂O₆, LaLuO₃ and a bismuth borate.", "electronic_dielectric_constant": 4.31, "static_dielectric_constant": 19.0, "mean_born_charges_e": {"O": -2.42, "Ta": 5.7, "Y": 4.11, "Zr": 5.31}}, "run_times": ["r²SCAN+rVV10 relaxation, perturbation theory with a field and Allen–Feldman sums in our DFT code (103 atoms): 616 s on 16 vCPUs (AMD EPYC)."]}